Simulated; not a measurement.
{"formula": "NiIrCuGa", "space_group": "Pmmm", "property": "relaxed structure and formation energy", "method": {"name": "r²SCAN", "program": "dft", "known_error": "On alloys and other crystals with few anions or none in our tests, it missed measured formation enthalpies by 0.05 eV per atom and volumes by 1.5% on average. Its competing phases and elements may have used any of our builds. Put on one zero, their energies agreed within 0.13 meV per atom in nine of ten, but about one magnetic run in fifty ended in another state."}, "notes": ["A learned potential took the relaxation's first steps, and DFT finished it. No distortion of lower symmetry was looked for, except any that an order of spins or orbitals brings, so the crystal may be unstable against one.", "The values with spin–orbit coupling rest on a further run, with no atom moved. All the others leave it out.", "The hull is built from a list of measured and predicted phases of these elements, in the same method. Most of those were relaxed by a learned potential and then loosely by DFT, which in a few left the potential's cell as it was.", "In our tests the cohesive energies of 22 transition metals missed by 0.4 eV per atom on average, and a compound carries its elements' errors in proportion.", "The states at the Fermi level are averaged over about 0.1 eV.", "Our list of phases has no other structure of this formula, so none was compared."], "structure": {"cell": {"a": 3.493, "b": 3.756, "c": 3.804}, "sites": [["Ni", "1a", 0, 0, 0], ["Ir", "1g", 0, 0.5, 0.5], ["Cu", "1f", 0.5, 0.5, 0], ["Ga", "1d", 0.5, 0, 0.5]], "relaxed_in": "r²SCAN", "before_relaxation": {"source": "a calculated one from the Alexandria database", "space_group": "Pmmm", "cell": {"a": 3.558, "b": 3.776, "c": 3.843}, "sites": [["Ni", "1a", 0, 0, 0], ["Ir", "1g", 0, 0.5, 0.5], ["Cu", "1f", 0.5, 0.5, 0], ["Ga", "1d", 0.5, 0, 0.5]]}}, "values": {"formation_energy_eV_per_atom": -0.203, "energy_above_hull_meV_per_atom": 48, "cohesive_energy_eV_per_atom": 4.83, "band_gap_eV": 0.0, "states_at_fermi_level_per_eV_per_atom": 0.68, "unenhanced_sommerfeld_coefficient_mJ_per_K2_per_mol_of_atoms": 1.6, "density_g_per_cm3": 12.78, "volume_Å3_per_atom": 12.48, "magnetic_order": "none", "formation_energy_with_spin_orbit_eV_per_atom": -0.2, "band_gap_with_spin_orbit_eV": 0.0, "states_at_fermi_level_with_spin_orbit_per_eV_per_atom": 0.68, "dimensions_of_bonding": 3, "is_polar": false, "nearest_neighbours_Å": {"Ir–Ga": 2.56, "Ni–Cu": 2.56}, "neighbours": {"Ni": "4 Cu at 2.56 Å, 4 Ga at 2.58 Å and 4 Ir at 2.67 Å [cuboctahedron]", "Ir": "4 Ga at 2.56 Å, 4 Cu at 2.58 Å and 4 Ni at 2.67 Å [cuboctahedron]", "Cu": "4 Ni at 2.56 Å, 4 Ir at 2.58 Å and 4 Ga at 2.67 Å [cuboctahedron]", "Ga": "4 Ir at 2.56 Å, 4 Ni at 2.58 Å and 4 Cu at 2.67 Å [cuboctahedron]"}, "shortest_distances_of_other_pairs_Å": {"Ni–Ni": 3.49, "Ir–Ir": 3.49, "Cu–Cu": 3.49, "Ga–Ga": 3.49}, "lowest_mixture_of_other_formulas": [{"formula": "Ir6CuGa5", "space_group": "Cmmm", "share_of_atoms": 0.4, "formation_energy_eV_per_atom": -0.396, "structure_is_by_analogy": true}, {"formula": "Ni3Ga", "space_group": "Pm-3m", "share_of_atoms": 0.333, "formation_energy_eV_per_atom": -0.278, "structure_is_from": "the Materials Project"}, {"formula": "Cu", "share_of_atoms": 0.217}, {"formula": "Ir", "share_of_atoms": 0.05}], "energy_above_that_mixture_meV_per_atom": 48}, "notes_on_the_results": {"notes": ["The formation energy is relative to ferromagnetic fcc Ni, fcc Ir, fcc Cu and α-Ga.", "No lower state came from starting with parallel or opposed spins."]}, "run_times": {"relaxation_and_ground_state": ["The learned potential PET-OMat, first guess at the structure, which DFT may not use (4 atoms): 9 s on 4 vCPUs (AMD EPYC).", "r²SCAN single point, 13 runs: from 6 s (4 atoms, 640 k-points, light settings) to 28 s (8 atoms, 320 k-points, spin-polarised, light settings) on 4 vCPUs, summing to 3.4 min.", "r²SCAN relaxation (4 atoms, 686 k-points, 6 steps): 15 s on 4 vCPUs (AMD EPYC).", "r²SCAN relaxation (4 atoms, 4,200 k-points, 6 steps): 30 s on 16 vCPUs (Intel Xeon).", "r²SCAN single point with band energies (4 atoms, 896 k-points, bands at 660 k-points): 36 s on 4 vCPUs (Intel Xeon).", "r²SCAN single point with density of states (4 atoms, 2,662 k-points): 26 s on 4 vCPUs (AMD EPYC).", "r²SCAN+SOC single point with density of states (4 atoms, 2,662 k-points): 25 s on 16 vCPUs (AMD EPYC).", "Together these used 34 vCPU-minutes."]}}